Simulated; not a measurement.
{"formula": "HgZnO2", "space_group": "R-3m", "property": "large polarons", "method": {"name": "r²SCAN, by Fröhlich's model and Feynman's solution of it, from the band masses, the Born charges and the vibrations at Γ", "program": "dft", "known_error": "In our tests on six simple semiconductors and halides, the electrons' coupling lay within 20% of the value that follows from measurements in five (listed by Devreese, arXiv:cond-mat/0004497) and was half of it in CuCl (whose measured phonon we took from memory), and holes, edges of d or f bands and compounds of Pb, Bi or Po weren't tested."}, "notes": ["Spin–orbit coupling is left out. Where an edge is made of the levels of Hg, other than s levels, it can change that carrier's mass severalfold, and the other values change with the mass.", "Masses are in electron masses, at the polar phonons' energy from each band edge, and α is the Fröhlich coupling. The model leaves out short-range forces, which can trap a carrier whatever its α.", "Here k is in the reciprocal vectors of the cell that is given.", "The remaining notes are on the crystal's structure and ground state.", "The gap of an oxide of Zn, Cd, In or tetravalent Sn in r²SCAN is often half the real one."], "caution": "Some of these results are doubtful; see the notes after them.", "structure": {"cell": {"a": 3.207, "c": 18.123}, "sites": [["Hg", "3a", 0, 0, 0], ["Zn", "3b", 0, 0, 0.5], ["O", "6c", 0, 0, 0.1095]], "relaxed_in": "r²SCAN", "starting_structure": "a calculated one from the Alexandria database"}, "values": {"electron_frohlich_coupling": 0.776, "electron_polaron_binding_meV": 38, "electron_polaron_mass_m_e": 0.41, "hole_frohlich_coupling": null, "hole_polaron_binding_meV": null, "hole_polaron_mass_m_e": null, "mean_longitudinal_polar_phonon_meV": 50}, "ground_state": {"method": "r²SCAN", "program": "dft", "energy_above_hull_meV_per_atom": 58, "magnetic_order": "none"}, "notes_on_the_results": {"notes": ["ε∞ is 6.13 and ε₀ is 11.1, and 1/ε∞ − 1/ε₀, as a mean over directions, is 0.0739. The longitudinal polar modes that screen most lie between 37 and 83 meV.", "Electrons, at Γ: the conductivity mass is 0.35, and α uses ⟨√m⟩² = 0.37. Summed over the polar modes, α is 0.78, and with a mean phonon of 49 meV the length √(ħ/2mω) is 14.5 Å. The polaron is bound by 38.3 meV, and its mass is 0.41.", "Holes, at the zone-boundary point k = (0, 0.5, 1): the conductivity mass is 1.3, and α uses ⟨√m⟩² = 1.6. Summed over the polar modes, α is 1.64, and with a mean phonon of 49 meV the length √(ħ/2mω) is 6.9 Å. The polaron is bound by 81.8 meV, and its mass is 2.0. With the band's anisotropy, the coupling is taken to add to the polaron's mass as α = 2.15 would in a round band. By direction and band, the masses run from about 0.83 to 12 or more, so one mass stands for them only roughly. None of these numbers for the holes counts as a value, since in r²SCAN another valley at Γ, or a flat stretch of the band, lies within 0.05 eV of their edge, and the model leaves that out.", "With so narrow a calculated gap, ε∞ and a light band's mass can be far off, and the polarons' values with them."]}, "run_times": {"this_property": ["r²SCAN DFPT Γ-point phonons, permittivity and Born charges with their ground state (4 atoms, 400 k-points, further k-points of its own for the field's response): 67 s on 4 vCPUs (AMD EPYC).", "r²SCAN single point with band energies, 5 runs (4 atoms, 196 k-points): from 5 s (bands at 3 k-points) to 9 s (bands at 98 k-points) on 4 vCPUs (AMD EPYC), summing to 36 s.", "Together these used 6.9 vCPU-minutes."]}}